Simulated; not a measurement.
{"pair": "Y–Ag", "atomic_numbers": [39, 47], "series": ["Short-range repulsion between Y and another atom", "Short-range repulsion between Ag and another atom"], "about": "The energy of two neutral atoms as they're pushed together, over that of the separate atoms in the same method. It sets how an ion scatters and slows in plasma etching, sputtering and implantation. Each value is that of the lowest electronic state found with the nuclei at rest. A real collision can be too fast to stay in that state, and can eject electrons, and in a solid the neighbours change the last few eV.", "method": "All-electron calculations in PySCF, spin-unrestricted, with scalar relativity (spin-free X2C), Gaussian nuclei, density fitting and no spin–orbit coupling. The basis is Dyall's uncontracted all-electron triple-zeta one, to which we added even-tempered diffuse functions, and d and f functions in its gaps. It has no counterpoise correction. Of the functionals, r²SCAN is the main one, and only ωB97M-V has a term for dispersion.", "search": "At each distance r²SCAN searched the spins and the numbers of filled σ, π, δ and φ orbitals, in the like double-zeta basis, with real orbitals and the symmetry C2v. It moved one electron at a time, tried the neighbouring distances' configurations and orbitals, and tried opposite spins on the two atoms. The other methods ranked up to twelve of its configurations within 2 eV of its lowest, in that basis. Its own lowest few and each of theirs were then run in the triple-zeta basis, where each method gives its lowest. They all start from r²SCAN's orbitals, so they can miss a state that it puts higher or lacks, as where Hartree–Fock would part the two spins further, or slide into another of the same symmetry. No solution's stability was tested, so one may be a saddle point, and too high. For each free atom, up to eight within 2 eV were run in every method. A d-block atom was also run from every high-spin filling of its s and d orbitals, and of their hybrids. Under about 100 eV, Hartree–Fock then made a like search of its own for the pair, and gives the lower of its two results. MP2 and CCSD(T) weren't run on that search's states.", "correlated_methods": "CCSD(T) is unrestricted MP2 in the triple-zeta basis, plus the difference between CCSD(T) and MP2 in the double-zeta one, without its highest empty orbitals. For the pair it's the lowest over the configurations that are lowest in r²SCAN, ωB97M-V or MP2. A run with an amplitude over 0.6 has broken down, and isn't counted, for the pair or for an atom. CCSD(T) also needs the same Hartree–Fock determinant in both bases. So under 100 eV it isn't given where a jump in the difference between their MP2 correlation energies suggests otherwise, as at about 0.2% of points. MP2 and CCSD(T) correlate the outer 30 of the 86 electrons, and are given only at distances where a gap still lies between those and the rest. In MP2 tests of four heavy pairs that freeze shallow shells, that raised the repulsion by up to 4% at 20 to 110 eV, and by up to 16% at a few eV.", "formulas": "ZBL, Kr–C and Molière aren't calculations of this pair. They're the general screened Coulomb formulas that simulators of sputtering and implantation use, with the last two on Firsov's screening length, as in SDTrimSP's manual (Mutzke et al., report IPP 2019-02).", "numerical_checks": "A sample of 89 pairs was searched again, about twice as widely. Atoms with open d shells are the hardest to search, and there is one such atom in 39 of those pairs, and two in 14. Of the sample's 1845 distances, the second search was over 0.05 eV lower at 5 (at worst by 0.08 eV, for Mg–La at 2.2 Å, or 4% of its energy of 2.11 eV), and the first at 4 (at worst by 0.12 eV, for Br–Zr at 2 Å, or 7.1% of its energy of -1.67 eV). At 24 test geometries of 12 pairs, a much finer grid, exact integrals on the same density, and dropping fewer nearly dependent functions each moved r²SCAN's repulsion by at most 0.004 eV, and at most 0.7%.", "lab_check": "This sort of pair hasn't been checked against measurements, which we have only for pairs of noble gases. Pairs of noble gases missed our check against 26 curves of 14 pairs, which were fitted to the scattering of fast beams between 1954 and 1974, and mostly come from one review (Leonas, Sov. Phys. Usp. 15, 266 (1973)). At the middles of those curves, from 0.4 to 78 eV, r²SCAN's closest approach is off by a mean 5.4% (the mark was 5%, the signed mean is +3.7% and the worst 13%), CCSD(T)'s by 5.4% and the ZBL formula's by 9.7%. In its changes between pairs, of a mean 0.61 Å, r²SCAN is off by 21% (the mark was a third), with the right sign in 219 of the 222 over 0.1 Å.", "doubts": ["Some of these results are doubtful; see the notes after them."], "free_atoms_in_r²SCAN": {"Y": {"spin": 1, "highest_filled_level_eV": -3.2}, "Ag": {"spin": 1, "highest_filled_level_eV": -4.94}}, "energies_eV": [{"distance_Å": 0.3, "r²SCAN": 10849.2, "LDA": 10822.5, "PBE0": 10842.7, "ωB97M-V": 10849.2, "Hartree–Fock": 10861.6, "MP2": 10859.9, "ZBL": 11147.5, "Kr–C": 10602.9, "Molière": 11264.7}, {"distance_Å": 0.35, "r²SCAN": 7415.4, "LDA": 7393.0, "PBE0": 7410.4, "ωB97M-V": 7415.8, "Hartree–Fock": 7428.4, "ZBL": 7463.6, "Kr–C": 7089.9, "Molière": 7880.9}, {"distance_Å": 0.4, "r²SCAN": 5210.7, "LDA": 5192.7, "PBE0": 5207.2, "ωB97M-V": 5211.3, "Hartree–Fock": 5223.3, "MP2": 5218.6, "CCSD(T)": 5219.6, "ZBL": 5172.4, "Kr–C": 4895.3, "Molière": 5685.6}, {"distance_Å": 0.45, "r²SCAN": 3669.3, "LDA": 3654.5, "PBE0": 3666.5, "ωB97M-V": 3669.5, "Hartree–Fock": 3679.0, "MP2": 3673.4, "CCSD(T)": 3674.0, "ZBL": 3684.7, "Kr–C": 3468.7, "Molière": 4192.5}, {"distance_Å": 0.5, "r²SCAN": 2665.3, "LDA": 2653.3, "PBE0": 2663.1, "ωB97M-V": 2665.7, "Hartree–Fock": 2672.6, "MP2": 2667.5, "CCSD(T)": 2668.5, "ZBL": 2684.4, "Kr–C": 2511.2, "Molière": 3141.6}, {"distance_Å": 0.6, "r²SCAN": 1519.4, "LDA": 1511.2, "PBE0": 1518.4, "ωB97M-V": 1520.7, "Hartree–Fock": 1525.9, "MP2": 1522.2, "CCSD(T)": 1523.0, "ZBL": 1501.3, "Kr–C": 1385.8, "Molière": 1825.1}, {"distance_Å": 0.7, "r²SCAN": 911.5, "LDA": 904.9, "PBE0": 910.7, "ωB97M-V": 912.4, "Hartree–Fock": 917.1, "MP2": 913.9, "CCSD(T)": 914.4, "ZBL": 884.9, "Kr–C": 806.3, "Molière": 1094.1}, {"distance_Å": 0.8, "r²SCAN": 545.6, "LDA": 540.5, "PBE0": 545.1, "ωB97M-V": 546.6, "Hartree–Fock": 550.3, "MP2": 547.0, "CCSD(T)": 547.7, "ZBL": 542.4, "Kr–C": 487.6, "Molière": 670.3}, {"distance_Å": 0.9, "r²SCAN": 327.0, "LDA": 323.3, "PBE0": 326.8, "ωB97M-V": 327.9, "Hartree–Fock": 330.6, "MP2": 327.7, "CCSD(T)": 328.5, "ZBL": 342.7, "Kr–C": 303.5, "Molière": 417.3}, {"distance_Å": 1.0, "r²SCAN": 200.7, "LDA": 197.9, "PBE0": 200.7, "ωB97M-V": 201.6, "Hartree–Fock": 203.8, "MP2": 201.0, "CCSD(T)": 201.8, "ZBL": 222.2, "Kr–C": 192.9, "Molière": 263.1}, {"distance_Å": 1.1, "r²SCAN": 126.4, "LDA": 124.1, "PBE0": 126.5, "ωB97M-V": 127.2, "Hartree–Fock": 129.4, "MP2": 126.5, "CCSD(T)": 127.3, "ZBL": 147.2, "Kr–C": 124.6, "Molière": 167.6}, {"distance_Å": 1.2, "r²SCAN": 81.18, "LDA": 79.16, "PBE0": 81.33, "ωB97M-V": 81.95, "Hartree–Fock": 84.12, "MP2": 81.03, "CCSD(T)": 81.9, "ZBL": 99.49, "Kr–C": 81.52, "Molière": 107.6}, {"distance_Å": 1.3, "r²SCAN": 52.68, "LDA": 50.86, "PBE0": 52.91, "ωB97M-V": 53.46, "Hartree–Fock": 55.46, "MP2": 52.29, "CCSD(T)": 53.32, "ZBL": 68.44, "Kr–C": 53.84, "Molière": 69.59}, {"distance_Å": 1.4, "r²SCAN": 34.34, "LDA": 32.68, "PBE0": 34.65, "ωB97M-V": 35.14, "Hartree–Fock": 37.01, "MP2": 34.06, "CCSD(T)": 35.01, "ZBL": 47.85, "Kr–C": 35.83, "Molière": 45.27}, {"distance_Å": 1.5, "r²SCAN": 22.4, "LDA": 20.78, "PBE0": 22.74, "ωB97M-V": 23.15, "Hartree–Fock": 25.03, "MP2": 21.95, "CCSD(T)": 22.94, "ZBL": 33.96, "Kr–C": 23.99, "Molière": 29.6}, {"distance_Å": 1.6, "r²SCAN": 14.49, "LDA": 12.99, "PBE0": 14.87, "ωB97M-V": 15.23, "Hartree–Fock": 17.19, "MP2": 14.11, "CCSD(T)": 14.99, "ZBL": 24.43, "Kr–C": 16.15, "Molière": 19.44}, {"distance_Å": 1.8, "r²SCAN": 5.729, "LDA": 4.451, "PBE0": 6.183, "ωB97M-V": 6.5, "Hartree–Fock": 8.524, "MP2": 5.467, "CCSD(T)": 6.054, "ZBL": 13.1, "Kr–C": 7.413, "Molière": 8.482}, {"distance_Å": 2.0, "r²SCAN": 1.628, "LDA": 0.511, "PBE0": 2.095, "ωB97M-V": 2.329, "Hartree–Fock": 4.25, "MP2": 1.358, "CCSD(T)": 1.819, "ZBL": 7.304, "Kr–C": 3.447, "Molière": 3.747}, {"distance_Å": 2.2, "r²SCAN": -0.359, "LDA": -1.312, "PBE0": 0.062, "ωB97M-V": 0.217, "Hartree–Fock": 1.982, "MP2": -0.616, "CCSD(T)": -0.26, "ZBL": 4.2, "Kr–C": 1.62, "Molière": 1.672}, {"distance_Å": 2.4, "r²SCAN": -1.306, "LDA": -2.11, "PBE0": -0.939, "ωB97M-V": -0.853, "Hartree–Fock": 0.725, "MP2": -1.52, "CCSD(T)": -1.269, "ZBL": 2.472, "Kr–C": 0.768, "Molière": 0.752}], "closest_approach": {"about": "The turning point of a head-on collision with that energy in the centre-of-mass frame, by interpolating each method's energies.", "values": [{"energy_eV": 1, "distance_Å": {"r²SCAN": 2.049, "LDA": 1.965, "PBE0": 2.09, "ωB97M-V": 2.109, "Hartree–Fock": 2.341, "MP2": 2.027, "CCSD(T)": 2.063, "ZBL": 2.757, "Kr–C": 2.329, "Molière": 2.328}, "formulas'_errors_in_%_of_r²SCAN's_distance": {"ZBL": 34.6, "Kr–C": 13.7, "Molière": 13.6}, "of_the_methods_but_Hartree–Fock": {"spread_in_%_of_r²SCAN's_distance": 7.1, "against_ZBL": "all stop the atoms closer together"}}, {"energy_eV": 3, "distance_Å": {"r²SCAN": 1.916, "LDA": 1.857, "PBE0": 1.942, "ωB97M-V": 1.957, "Hartree–Fock": 2.096, "MP2": 1.902, "CCSD(T)": 1.928, "ZBL": 2.326, "Kr–C": 2.037, "Molière": 2.055}, "formulas'_errors_in_%_of_r²SCAN's_distance": {"ZBL": 21.4, "Kr–C": 6.3, "Molière": 7.3}, "of_the_methods_but_Hartree–Fock": {"spread_in_%_of_r²SCAN's_distance": 5.2, "against_ZBL": "all stop the atoms closer together"}}, {"energy_eV": 10, "distance_Å": {"r²SCAN": 1.683, "LDA": 1.653, "PBE0": 1.693, "ωB97M-V": 1.701, "Hartree–Fock": 1.754, "MP2": 1.676, "CCSD(T)": 1.692, "ZBL": 1.891, "Kr–C": 1.723, "Molière": 1.76}, "formulas'_errors_in_%_of_r²SCAN's_distance": {"ZBL": 12.4, "Kr–C": 2.4, "Molière": 4.6}, "of_the_methods_but_Hartree–Fock": {"spread_in_%_of_r²SCAN's_distance": 2.8, "against_ZBL": "all stop the atoms closer together"}}, {"energy_eV": 30, "distance_Å": {"r²SCAN": 1.432, "LDA": 1.419, "PBE0": 1.434, "ωB97M-V": 1.438, "Hartree–Fock": 1.453, "MP2": 1.429, "CCSD(T)": 1.437, "ZBL": 1.537, "Kr–C": 1.444, "Molière": 1.497}, "formulas'_errors_in_%_of_r²SCAN's_distance": {"ZBL": 7.4, "Kr–C": 0.9, "Molière": 4.5}, "of_the_methods_but_Hartree–Fock": {"spread_in_%_of_r²SCAN's_distance": 1.3, "against_ZBL": "all stop the atoms closer together"}}, {"energy_eV": 100, "distance_Å": {"r²SCAN": 1.153, "LDA": 1.148, "PBE0": 1.153, "ωB97M-V": 1.154, "Hartree–Fock": 1.159, "MP2": 1.152, "CCSD(T)": 1.154, "ZBL": 1.199, "Kr–C": 1.152, "Molière": 1.217}, "formulas'_errors_in_%_of_r²SCAN's_distance": {"ZBL": 4.0, "Kr–C": -0.1, "Molière": 5.6}, "of_the_methods_but_Hartree–Fock": {"spread_in_%_of_r²SCAN's_distance": 0.6, "against_ZBL": "all stop the atoms closer together"}}, {"energy_eV": 300, "distance_Å": {"r²SCAN": 0.917, "LDA": 0.915, "PBE0": 0.917, "ωB97M-V": 0.918, "Hartree–Fock": 0.92, "MP2": 0.918, "CCSD(T)": 0.918, "ZBL": 0.93, "Kr–C": 0.902, "Molière": 0.971}, "formulas'_errors_in_%_of_r²SCAN's_distance": {"ZBL": 1.4, "Kr–C": -1.6, "Molière": 5.9}, "of_the_methods_but_Hartree–Fock": {"spread_in_%_of_r²SCAN's_distance": 0.4, "against_ZBL": "all stop the atoms closer together"}}, {"energy_eV": 1000, "distance_Å": {"r²SCAN": 0.682, "LDA": 0.68, "PBE0": 0.682, "ωB97M-V": 0.682, "Hartree–Fock": 0.683, "MP2": 0.682, "CCSD(T)": 0.682, "ZBL": 0.676, "Kr–C": 0.659, "Molière": 0.718}, "formulas'_errors_in_%_of_r²SCAN's_distance": {"ZBL": -0.8, "Kr–C": -3.3, "Molière": 5.3}, "of_the_methods_but_Hartree–Fock": {"spread_in_%_of_r²SCAN's_distance": 0.3, "against_ZBL": "all stop the atoms farther apart"}}, {"energy_eV": 3000, "distance_Å": {"r²SCAN": 0.481, "LDA": 0.4803, "PBE0": 0.4808, "ωB97M-V": 0.481, "Hartree–Fock": 0.4814, "MP2": 0.4811, "CCSD(T)": 0.4812, "ZBL": 0.4821, "Kr–C": 0.4721, "Molière": 0.508}, "formulas'_errors_in_%_of_r²SCAN's_distance": {"ZBL": 0.2, "Kr–C": -1.8, "Molière": 5.7}, "of_the_methods_but_Hartree–Fock": {"spread_in_%_of_r²SCAN's_distance": 0.2, "against_ZBL": "all stop the atoms closer together"}}]}, "momentum_transfer_cross_section": {"about": "The classical scattering integral of 1 − cos θ over the impact area, at that energy in the centre-of-mass frame, by our own quadrature. A calculated curve counts only where it's positive, so the pair's attraction is left out. The nuclear stopping is the energy that the moving atom loses to one at rest, integrated over the impact area, and so is that area times half its loss in a head-on collision. It's for the elements' mean masses, and leaves out electronic stopping.", "values": [{"energy_eV": 100, "area_Å²": {"r²SCAN": 4.79, "LDA": 4.75, "PBE0": 4.79, "ωB97M-V": 4.8, "MP2": 4.78, "CCSD(T)": 4.81, "ZBL": 5.24, "Kr–C": 4.78, "Molière": 5.27}, "formulas'_errors_in_%_of_r²SCAN's_area": {"ZBL": 9.3, "Kr–C": -0.1, "Molière": 10.0}, "nuclear_stopping": {"Y on Ag": {"energy_in_the_laboratory_eV": 182, "eV_Å²": {"r²SCAN": 433.0, "ZBL": 473.0}}, "Ag on Y": {"energy_in_the_laboratory_eV": 221, "eV_Å²": {"r²SCAN": 525.0, "ZBL": 574.0}}}}, {"energy_eV": 300, "area_Å²": {"r²SCAN": 3.08, "LDA": 3.07, "PBE0": 3.08, "ωB97M-V": 3.09, "MP2": 3.09, "CCSD(T)": 3.09, "ZBL": 3.22, "Kr–C": 3.03, "Molière": 3.46}, "formulas'_errors_in_%_of_r²SCAN's_area": {"ZBL": 4.5, "Kr–C": -1.9, "Molière": 12.0}, "nuclear_stopping": {"Y on Ag": {"energy_in_the_laboratory_eV": 547, "eV_Å²": {"r²SCAN": 836.0, "ZBL": 874.0}}, "Ag on Y": {"energy_in_the_laboratory_eV": 664, "eV_Å²": {"r²SCAN": 1010.0, "ZBL": 1060.0}}}}, {"energy_eV": 1000, "area_Å²": {"r²SCAN": 1.78, "LDA": 1.77, "PBE0": 1.78, "ωB97M-V": 1.78, "MP2": 1.78, "CCSD(T)": 1.78, "ZBL": 1.76, "Kr–C": 1.68, "Molière": 1.98}, "formulas'_errors_in_%_of_r²SCAN's_area": {"ZBL": -0.9, "Kr–C": -5.9, "Molière": 11.2}, "nuclear_stopping": {"Y on Ag": {"energy_in_the_laboratory_eV": 1824, "eV_Å²": {"r²SCAN": 1610.0, "ZBL": 1590.0}}, "Ag on Y": {"energy_in_the_laboratory_eV": 2213, "eV_Å²": {"r²SCAN": 1950.0, "ZBL": 1930.0}}}}, {"energy_eV": 3000, "area_Å²": {"r²SCAN": 0.941, "LDA": 0.939, "PBE0": 0.941, "ωB97M-V": 0.942, "MP2": 0.942, "CCSD(T)": 0.943, "ZBL": 0.935, "Kr–C": 0.894, "Molière": 1.05}, "formulas'_errors_in_%_of_r²SCAN's_area": {"ZBL": -0.7, "Kr–C": -5.1, "Molière": 12.0}, "nuclear_stopping": {"Y on Ag": {"energy_in_the_laboratory_eV": 5473, "eV_Å²": {"r²SCAN": 2550.0, "ZBL": 2530.0}}, "Ag on Y": {"energy_in_the_laboratory_eV": 6640, "eV_Å²": {"r²SCAN": 3100.0, "ZBL": 3070.0}}}}]}, "electronic_states": {"about": "In r²SCAN. The screening is the energy as a share of the bare nuclei's repulsion. The spin is the excess of electrons with one spin over those with the other, or 2S. Where S² is well over S(S + 1), the determinant mixes several spin states, and its spin needn't be the true ground state's. Other methods' spins are given where their lowest configuration's differs. A dipole is positive if the second atom's end is. The next configuration's energy is over the lowest's, and is given only where one that was run lies within 1 eV. It has to differ in its numbers of σ, π, δ or φ electrons, or of doubly filled orbitals.", "values": [{"distance_Å": 0.3, "screening": 0.123, "electrons": "32 σ, 38 π, 12 δ, 4 φ", "spin": 2, "S²": 2.03, "highest_filled_level_eV": -4.26, "dipole_D": 2.77, "spin_in_other_methods": {"Hartree–Fock": 4}, "next_configuration_eV": 0.67, "starts_tried": 19}, {"distance_Å": 0.35, "screening": 0.0983, "electrons": "33 σ, 37 π, 12 δ, 4 φ", "spin": 2, "S²": 2.02, "highest_filled_level_eV": -3.74, "dipole_D": -1.35, "next_configuration_eV": 0.02, "starts_tried": 21}, {"distance_Å": 0.4, "screening": 0.079, "electrons": "34 σ, 36 π, 12 δ, 4 φ", "spin": 0, "S²": 0.78, "highest_filled_level_eV": -3.04, "dipole_D": 1.38, "next_configuration_eV": 0.77, "starts_tried": 29}, {"distance_Å": 0.45, "screening": 0.0626, "electrons": "36 σ, 36 π, 12 δ, 2 φ", "spin": 2, "S²": 2.03, "highest_filled_level_eV": -3.88, "dipole_D": -1.65, "next_configuration_eV": 0.18, "starts_tried": 34}, {"distance_Å": 0.5, "screening": 0.0505, "electrons": "36 σ, 36 π, 14 δ", "spin": 0, "S²": 1.01, "highest_filled_level_eV": -3.95, "dipole_D": -1.9, "spin_in_other_methods": {"LDA": 2, "PBE0": 2, "ωB97M-V": 2, "Hartree–Fock": 4, "MP2": 2, "CCSD(T)": 2}, "next_configuration_eV": 0.21, "starts_tried": 27}, {"distance_Å": 0.6, "screening": 0.0345, "electrons": "35 σ, 38 π, 13 δ", "spin": 4, "S²": 6.01, "highest_filled_level_eV": -3.32, "dipole_D": -3.97, "next_configuration_eV": 0.72, "starts_tried": 21}, {"distance_Å": 0.7, "screening": 0.0242, "electrons": "36 σ, 38 π, 12 δ", "spin": 2, "S²": 2.11, "highest_filled_level_eV": -3.72, "dipole_D": -5.15, "spin_in_other_methods": {"Hartree–Fock": 4}, "next_configuration_eV": 0.5, "starts_tried": 18}, {"distance_Å": 0.8, "screening": 0.0165, "electrons": "36 σ, 38 π, 12 δ", "spin": 2, "S²": 2.03, "highest_filled_level_eV": -3.78, "dipole_D": -5.14, "starts_tried": 19}, {"distance_Å": 0.9, "screening": 0.0112, "electrons": "36 σ, 38 π, 12 δ", "spin": 2, "S²": 2.03, "highest_filled_level_eV": -3.66, "dipole_D": -5.47, "starts_tried": 16}, {"distance_Å": 1.0, "screening": 0.0076, "electrons": "36 σ, 38 π, 12 δ", "spin": 2, "S²": 2.02, "highest_filled_level_eV": -3.67, "dipole_D": -5.93, "next_configuration_eV": 0.96, "starts_tried": 16}, {"distance_Å": 1.1, "screening": 0.00527, "electrons": "36 σ, 38 π, 12 δ", "spin": 2, "S²": 2.02, "highest_filled_level_eV": -3.66, "dipole_D": -6.28, "next_configuration_eV": 0.78, "starts_tried": 16}, {"distance_Å": 1.2, "screening": 0.00369, "electrons": "36 σ, 38 π, 12 δ", "spin": 2, "S²": 2.02, "highest_filled_level_eV": -3.63, "dipole_D": -6.42, "next_configuration_eV": 0.55, "starts_tried": 16}, {"distance_Å": 1.3, "screening": 0.00259, "electrons": "36 σ, 38 π, 12 δ", "spin": 2, "S²": 2.03, "highest_filled_level_eV": -3.57, "dipole_D": -6.3, "next_configuration_eV": 0.32, "starts_tried": 16}, {"distance_Å": 1.4, "screening": 0.00182, "electrons": "36 σ, 38 π, 12 δ", "spin": 2, "S²": 2.08, "highest_filled_level_eV": -3.49, "dipole_D": -5.94, "next_configuration_eV": 0.13, "starts_tried": 18}, {"distance_Å": 1.5, "screening": 0.00127, "electrons": "37 σ, 37 π, 12 δ", "spin": 2, "S²": 2.01, "highest_filled_level_eV": -3.44, "dipole_D": -3.83, "next_configuration_eV": 0.01, "starts_tried": 18}, {"distance_Å": 1.6, "screening": 0.000878, "electrons": "37 σ, 37 π, 12 δ", "spin": 2, "S²": 2.01, "highest_filled_level_eV": -3.33, "dipole_D": -3.8, "next_configuration_eV": 0.09, "starts_tried": 18}, {"distance_Å": 1.8, "screening": 0.000391, "electrons": "37 σ, 36 π, 13 δ", "spin": 2, "S²": 2.01, "highest_filled_level_eV": -3.01, "dipole_D": -1.5, "spin_in_other_methods": {"LDA": 0, "MP2": 0, "CCSD(T)": 0}, "next_configuration_eV": 0.02, "starts_tried": 22}, {"distance_Å": 2.0, "screening": 0.000123, "electrons": "38 σ, 36 π, 12 δ", "spin": 0, "S²": 0.79, "highest_filled_level_eV": -3.48, "dipole_D": -1.32, "spin_in_other_methods": {"Hartree–Fock": 2}, "next_configuration_eV": 0.06, "starts_tried": 22}, {"distance_Å": 2.2, "screening": -2.99e-05, "electrons": "38 σ, 36 π, 12 δ", "spin": 0, "S²": 0.76, "highest_filled_level_eV": -3.53, "dipole_D": -1.42, "spin_in_other_methods": {"Hartree–Fock": 2}, "next_configuration_eV": 0.1, "starts_tried": 22}, {"distance_Å": 2.4, "screening": -0.000119, "electrons": "38 σ, 36 π, 12 δ", "spin": 0, "S²": 0.75, "highest_filled_level_eV": -3.6, "dipole_D": -1.63, "spin_in_other_methods": {"Hartree–Fock": 2}, "next_configuration_eV": 0.13, "starts_tried": 21}]}, "convergence_with_the_basis": [{"distance_Å": 0.5, "r²SCAN_eV": {"double_zeta": 2682.7, "triple_zeta": 2665.3, "quadruple_zeta": 2658.8}, "triple_over_quadruple_in_%": 0.2}, {"distance_Å": 0.9, "r²SCAN_eV": {"double_zeta": 329.5, "triple_zeta": 327.0, "quadruple_zeta": 325.9}, "triple_over_quadruple_in_%": 0.3}, {"distance_Å": 1.4, "r²SCAN_eV": {"double_zeta": 34.75, "triple_zeta": 34.34, "quadruple_zeta": 34.1}, "triple_over_quadruple_in_%": 0.7}, {"distance_Å": 2.0, "r²SCAN_eV": {"double_zeta": 1.653, "triple_zeta": 1.628, "quadruple_zeta": 1.601}, "triple_over_quadruple_in_%": 1.6}], "against_VASP": {"about": "How close VASP's PAW files can come. These are other runs than those above: r²SCAN without spin and with Fermi smearing of 0.3 eV, for the pair and its atoms, so that both codes treat spin and occupations alike. The values are free energies. VASP had its PBE-made files, a cubic box of 11 Å and the stated cutoff. Its error is against PySCF with all electrons, and includes those of its frozen cores, its overlapping spheres, its cutoff and its box, and that of PySCF's basis. The box's reached 3.5% in tests with Cs, at 3 eV. VASP's error is given as a percentage only where the all-electron repulsion is over 3 eV. A null is a run that didn't converge or finish, as VASP's may not where its spheres overlap far.", "values": [{"distance_Å": 1.0, "all_electrons_eV": 201.0, "VASP_eV": {"Y_sv and Ag at 400 eV": 136.9, "Y_sv and Ag_pv at 400 eV": 232.5, "Y_sv_GW and Ag_sv_GW at 900 eV": 212.2}, "error_in_%": {"Y_sv and Ag at 400 eV": -31.9, "Y_sv and Ag_pv at 400 eV": 15.7, "Y_sv_GW and Ag_sv_GW at 900 eV": 5.6}}, {"distance_Å": 1.1, "all_electrons_eV": 126.6, "VASP_eV": {"Y_sv and Ag at 400 eV": 81.27, "Y_sv and Ag_pv at 400 eV": 155.4, "Y_sv_GW and Ag_sv_GW at 900 eV": 131.8}, "error_in_%": {"Y_sv and Ag at 400 eV": -35.8, "Y_sv and Ag_pv at 400 eV": 22.7, "Y_sv_GW and Ag_sv_GW at 900 eV": 4.1}}, {"distance_Å": 1.2, "all_electrons_eV": 81.24, "VASP_eV": {"Y_sv and Ag at 400 eV": 53.05, "Y_sv and Ag_pv at 400 eV": 103.0, "Y_sv_GW and Ag_sv_GW at 900 eV": 82.87}, "error_in_%": {"Y_sv and Ag at 400 eV": -34.7, "Y_sv and Ag_pv at 400 eV": 26.8, "Y_sv_GW and Ag_sv_GW at 900 eV": 2.0}}, {"distance_Å": 1.3, "all_electrons_eV": 52.59, "VASP_eV": {"Y_sv and Ag at 400 eV": 40.37, "Y_sv and Ag_pv at 400 eV": 66.58, "Y_sv_GW and Ag_sv_GW at 900 eV": 52.97}, "error_in_%": {"Y_sv and Ag at 400 eV": -23.2, "Y_sv and Ag_pv at 400 eV": 26.6, "Y_sv_GW and Ag_sv_GW at 900 eV": 0.7}}, {"distance_Å": 1.4, "all_electrons_eV": 34.1, "VASP_eV": {"Y_sv and Ag at 400 eV": 30.65, "Y_sv and Ag_pv at 400 eV": 41.85, "Y_sv_GW and Ag_sv_GW at 900 eV": 34.12}, "error_in_%": {"Y_sv and Ag at 400 eV": -10.1, "Y_sv and Ag_pv at 400 eV": 22.7, "Y_sv_GW and Ag_sv_GW at 900 eV": 0.1}}, {"distance_Å": 1.5, "all_electrons_eV": 22.04, "VASP_eV": {"Y_sv and Ag at 400 eV": 21.39, "Y_sv and Ag_pv at 400 eV": 25.8, "Y_sv_GW and Ag_sv_GW at 900 eV": 21.98}, "error_in_%": {"Y_sv and Ag at 400 eV": -3.0, "Y_sv and Ag_pv at 400 eV": 17.1, "Y_sv_GW and Ag_sv_GW at 900 eV": -0.3}}, {"distance_Å": 1.6, "all_electrons_eV": 14.13, "VASP_eV": {"Y_sv and Ag at 400 eV": 14.17, "Y_sv and Ag_pv at 400 eV": 15.75, "Y_sv_GW and Ag_sv_GW at 900 eV": 14.06}, "error_in_%": {"Y_sv and Ag at 400 eV": 0.3, "Y_sv and Ag_pv at 400 eV": 11.5, "Y_sv_GW and Ag_sv_GW at 900 eV": -0.5}}, {"distance_Å": 1.8, "all_electrons_eV": 5.403, "VASP_eV": {"Y_sv and Ag at 400 eV": 5.513, "Y_sv and Ag_pv at 400 eV": 5.69, "Y_sv_GW and Ag_sv_GW at 900 eV": 5.361}, "error_in_%": {"Y_sv and Ag at 400 eV": 2.0, "Y_sv and Ag_pv at 400 eV": 5.3, "Y_sv_GW and Ag_sv_GW at 900 eV": -0.8}}, {"distance_Å": 2.0, "all_electrons_eV": 1.432, "VASP_eV": {"Y_sv and Ag at 400 eV": 1.491, "Y_sv and Ag_pv at 400 eV": 1.52, "Y_sv_GW and Ag_sv_GW at 900 eV": 1.41}}, {"distance_Å": 2.2, "all_electrons_eV": -0.445, "VASP_eV": {"Y_sv and Ag at 400 eV": -0.422, "Y_sv and Ag_pv at 400 eV": -0.419, "Y_sv_GW and Ag_sv_GW at 900 eV": -0.453}}]}, "notes_on_the_results": {"doubts": ["CCSD(T) gave no result at 0.3 Å, as it or its Hartree–Fock run didn't converge, or its frozen orbitals had no gap above them in the smaller basis.", "At 1.4 Å a coupled-cluster amplitude is over 0.25, so one determinant describes the pair poorly, and MP2 and CCSD(T) are less sure there."]}, "run_times": ["a free atom's levels in PySCF, in r²SCAN and then Hartree–Fock, to choose its frozen core, 2 runs (1 atoms): 4 s each on 16 vCPUs (AMD EPYC).", "all-electron runs of a free atom in PySCF: a search of its configurations in r²SCAN, and then LDA, PBE0, ωB97M-V, Hartree–Fock, MP2 and CCSD(T), 2 runs (1 atoms): 101 to 135 s each on 16 vCPUs (AMD EPYC).", "all-electron runs of the pair at each distance in PySCF: a search of its configurations in r²SCAN, and then LDA, PBE0, ωB97M-V, Hartree–Fock, MP2 and CCSD(T) (2 atoms): 6,650 s on 32 vCPUs (AMD EPYC).", "a search of the pair's configurations, in all-electron Hartree–Fock in PySCF (2 atoms): 4,673 s on 16 vCPUs (AMD EPYC).", "all-electron runs of a free atom in PySCF, from each high-spin filling of its s and d orbitals: r²SCAN, LDA, PBE0, ωB97M-V, Hartree–Fock, MP2 and CCSD(T), 2 runs (1 atoms): 34 to 120 s each on 16 vCPUs (AMD EPYC).", "a wider search of the pair's configurations, in all-electron r²SCAN in PySCF (2 atoms): 760 s on 32 vCPUs (AMD EPYC).", "all-electron r²SCAN single points without spin in PySCF, of the pair and its atoms (2 atoms): 217 s on 16 vCPUs (AMD EPYC)."]}